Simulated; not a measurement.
{"formula": "Cu2HgGeTe4", "space_group": "I-42m", "property": "effective masses", "method": {"name": "HSE06 with spin–orbit coupling and without phonons, as the bare bands' conductivity masses, averaged over each edge's carriers at 300 K", "program": "dft"}, "notes": ["Coordinates of k are in the reciprocal axes of the conventional cell.", "The remaining notes are on the crystal's structure and ground state.", "r²SCAN+rVV10 puts Cu's and Ag's filled d levels too high, so such a compound's gap is typically 0.6 to 1.1 eV too narrow, and can close."], "caution": "Some of these results are doubtful; see the notes after them.", "structure": {"cell": {"a": 6.153, "c": 11.908}, "sites": [["Cu", "4d", 0, 0.5, 0.25], ["Hg", "2a", 0, 0, 0], ["Ge", "2b", 0, 0, 0.5], ["Te", "8i", 0.2357, 0.2357, 0.3617]], "relaxed_in": "r²SCAN+rVV10", "starting_structure": "a calculated one, made by putting other elements into a structure from the Materials Project or the Crystallography Open Database and relaxing it with the learned potential PET-OMat"}, "values": {"electron_mass_mₑ": 0.17, "electron_mass_in_the_lightest_direction_mₑ": 0.17, "electron_mass_in_the_heaviest_direction_mₑ": 0.19, "electron_density_of_states_mass_mₑ": 0.25, "effective_density_of_conduction_states_at_300_K_per_cm3": 3.2e+18, "hole_mass_mₑ": 0.38, "hole_mass_in_the_lightest_direction_mₑ": 0.34, "hole_mass_in_the_heaviest_direction_mₑ": 0.4, "hole_density_of_states_mass_mₑ": 0.36, "effective_density_of_valence_states_at_300_K_per_cm3": 5.3e+18}, "ground_state": {"method": "r²SCAN+rVV10", "program": "dft", "energy_above_hull_meV_per_atom": 1, "magnetic_order": "none"}, "notes_on_the_results": {"notes": ["Electrons at 300 K, from the DFT code's levels in HSE06, with spin–orbit coupling. The sums are on a k-mesh of 151,424 points, calculated only where there are carriers. HSE06's levels were found at 309 distinct points, and give a gap of 0.12 eV. The electrons lie in two valleys at the zone-boundary point k = (0.5, 0.5, 0). Another minimum is 0.06 eV further from the gap, in one valley at Γ.", "Over all their valleys, the conductivity mass is 0.17 mₑ in the ab plane and 0.19 along c, with a harmonic mean of 0.17. The density-of-states mass is 0.25 mₑ, and so the complexity factor is 1.8, which is that mass over the conductivity mass's harmonic mean in all three directions, both unrounded, to the power 3/2. Among the calculated states within 0.1 eV of the edge and the valleys within 0.2 eV, the next band lies at least 1.53 eV higher at the same wavevector. At the centre of the edge's valley, the two are 1.71 eV apart.", "HSE06 can misplace one valley against another by 0.1 eV. The assured values, the least that such an error leaves, are 0.10 mₑ for the density-of-states mass and 0.9 for the complexity factor, with no valley beyond 0.2 eV moved towards the edge. Within such an error, in any valley, the conductivity mass is about 0.11 to 0.18 mₑ as the harmonic mean, 0.11 to 0.17 in the lightest direction and 0.12 to 0.19 in the heaviest.", "By our limits, HSE06 was made self-consistent on a thinned k-mesh here. In our tests such a mesh left light masses up to 7% off where the direct gap was under 0.8 eV.", "The first two levels, usually one band's two spins, part away from the valley's centre, which puts the edge itself off that centre and 0.02 eV nearer the gap. The distance to the next band is taken from their mean.", "The least direct gap is only 0.18 eV. Light masses often go nearly as that gap, and then share HSE06's error in it. Their mean at 300 K can be well above the mass at the edge itself.", "These values aren't quite converged: between two k-meshes the masses differ by up to 1%, and the complexity factors by up to 11%.", "Holes at 300 K, from the DFT code's levels in HSE06, with spin–orbit coupling. The sums are on a k-mesh of 92,928 points, calculated only where there are carriers. HSE06's levels were found at 338 distinct points, and give a gap of 0.14 eV. The holes lie in one valley at Γ.", "Over all their valleys, the conductivity mass is 0.40 mₑ in the ab plane and 0.34 along c, with a harmonic mean of 0.38. The density-of-states mass is 0.36 mₑ, and so the complexity factor is 0.9, which is that mass over the conductivity mass's harmonic mean in all three directions, both unrounded, to the power 3/2. Among the calculated states within 0.1 eV of the edge, the next band lies at least 0.03 eV lower at the same wavevector."], "on_the_method": {"known_error": "We have no test on so narrow a gap, and in our tests on 15 crystals without moments and with gaps over 1 eV, HSE06's electron masses were typically 10% from the measured ones, while holes' are less sure."}}, "run_times": {"this_property": ["HSE06 single point with band energies, 2 runs (8 atoms, 75 k-points): 44 s (bands at 2 k-points) and 44 s (bands at 3 k-points) on 16 vCPUs (AMD EPYC).", "HSE06 single point (8 atoms, 75 k-points): 40 s on 16 vCPUs (AMD EPYC).", "r²SCAN single point with band energies, 2 runs (8 atoms, 32 k-points, bands at 36 k-points): 23 to 27 s each on 4 vCPUs (AMD EPYC).", "HSE06+SOC single point with band energies, 85 runs (8 atoms, 32 k-points): from 2.9 min (bands at 1 k-point) to 15 min (bands at 9 k-points) on 16 vCPUs, summing to 9.7 h.", "Together these used 156 vCPU-hours."]}}